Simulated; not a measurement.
{"formula": "TbMg3", "space_group": "Fm-3m", "property": "optical response and colour of a metal", "method": {"name": "r²SCAN", "program": "our DFT code", "known_error": "In our tests on 21 metals, its reflectance near 633 nm missed the measured one by 4 percentage points in the median, but by 19 to 28 in copper, TiN and AuAl₂, and in an earlier test by 38 in VN."}, "notes": ["The spectrum is that of independent particles, without local fields or spin–orbit coupling. The free electrons' damping isn't calculated, but taken as 0.1 eV. The transitions between bands are smeared by 0.1 eV, and their lifetimes, which would smooth peaks and dips, are left out.", "A reflectance is a flat surface's at normal incidence, and the colour is that of its mirror reflection in daylight. They and ε are means over polarisations. The film is free-standing and has that mean ε, and the sunlight is AM1.5G. The sphere is far smaller than the wavelength, and a value for a range is a mean over photon energy. The dip is the lowest clear local minimum from 390 to 750 nm, and its place is only rough.", "The 4f electrons of Tb are held in the core, so every transition from or to them is missing.", "The lowest plasmon is taken as the first energy at which ε₁ rises through zero with an ε₂ under 2, or under 5 if that zero is sharp. The strongest peak of energy loss can lie far higher. Over 8 eV ε₁ often grazes zero, so the plasmon can be many eV wide, and another zero could have counted. Its energy hasn't been tested against measurement.", "The remaining notes are on the crystal's structure and ground state.", "Tb is calculated as trivalent, with its 4f electrons held in the core, so their moment and levels are left out. Its PAW file is pslibrary's, regenerated with an added f projector that was set by agreement with VASP."], "caution": "The crystal's structure or ground state is in some doubt; see the notes after the results.", "structure": {"cell": {"a": 7.304}, "sites": [["Tb", "4a", 0, 0, 0], ["Mg", "4b", 0.5, 0.5, 0.5], ["Mg", "8c", 0.25, 0.25, 0.25]], "relaxed_in": "r²SCAN", "starting_structure": "a measured one from the Crystallography Open Database"}, "values": {"unscreened_plasma_energy_of_free_electrons_eV": 4.68, "lowest_plasmon_eV": 11.42, "interband_onset_eV": null, "reflectance_percent": {"450 nm": 49, "550 nm": 61, "633 nm": 53, "650 nm": 54}, "permittivity_at_633_nm": {"ε1": -1.2, "ε2": 18}, "dip_in_reflectance": {"wavelength_nm": 440, "reflectance_percent": 48}, "interband_ε2": {"0.5 eV": 4.9, "0.75 eV": 14, "1 eV": 38, "1.25 eV": 42, "1.5 eV": 24, "2 eV": 19, "3 eV": 15, "5 eV": 4.1}, "plasmonic_quality_−ε1/ε2_at_633_nm": 0.07, "colour_CIELAB": {"L*": 81, "a*": -7, "b*": 7, "C*": 10}, "sunlight_absorbed_by_an_opaque_piece_percent": 39, "daylight_through_a_10_nm_film_percent": 24, "absorption_of_a_small_sphere_in_water_um2_per_um3": {"400 to 700 nm": 18, "700 to 1350 nm": 4.8}, "mean_interband_ε2_from_800_to_2500_nm": 27}, "ground_state": {"method": "r²SCAN", "program": "our DFT code", "energy_above_hull_meV_per_atom": 0, "magnetic_order_without_4f_moments": "none"}, "notes_on_the_results": {"notes": ["The mean ε₁ first rises through zero at 0.72 eV, but with an ε₂ of 18 that is too damped to count as a plasmon. The lowest zero that is sharp, or has little loss, is the plasmon at 11.42 eV.", "Up to 8 eV, the mean ε₂ of the transitions between bands has local peaks of 48 at 1.2 eV and 15 at 3.0 eV. It is already over 1 at 0.3 eV, the lowest energy that is looked at, so no onset is given. A clear window, in which it stays under 1 just above the plasmon, is looked for only where the plasmon lies under 5 eV.", "Between 0.5 and 5 eV, a small sphere of it in water absorbs with its most prominent peak at 2.72 eV, where its cross-section for each volume is 28 μm² per μm³ and ε is −3.4 + 11i. By 5 eV that cross-section has risen further, to 119. The sphere's plasmon needs ε₁ near −3.5 and a small ε₂.", "The remaining notes are on the crystal's structure and ground state.", "Only estimates put some other structures of this formula higher, so one may still be lower. They rest partly on a stored DFT result in VASP's r²SCAN, shifted by a fit to the scale of our DFT code's r²SCAN, and partly on a structure that a learned potential relaxed, and DFT didn't."]}, "run_times": {"this_property": ["Our DFT code, r²SCAN single point with independent-particle optics (4 atoms, 9×9×9 k-mesh, 33 empty bands): 66 s on 4 vCPUs (AMD EPYC)."]}}